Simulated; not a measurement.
{"formula": "CuAu2Sn4", "space_group": "C2/m", "property": "electric field gradients and quadrupole couplings", "method": {"name": "r²SCAN", "program": "dft", "known_error": "These runs use's own PAW data, which differ from the ground state's."}, "notes": ["The gradients are for atoms at rest. Vzz is the tensor's principal value of largest size. A coupling is the size of eQVzz/h, for the isotope's tabulated quadrupole moment Q (Stone, IAEA, INDC(NDS)-0833, 2021). A site's number counts its element's sites in the structure's order.", "Spin–orbit coupling is left out, which can move the gradients at and beside Au and Sn. In our tests it moved some heavy elements' by next to nothing, and Bi's in Bi₂Se₃ by over half.", "The remaining notes are on the crystal's structure and ground state.", "r²SCAN puts grey tin, the reference for Sn, about 0.1 eV per atom too far below white tin, the metal (against the real difference in Mehl et al., arXiv:2010.07168). So a metal's formation energy can be about 0.1 eV too high for each Sn atom, as our fit to measured intermetallics also finds, with a wide scatter. That changes its energy above the hull only where elemental Sn is a competing phase."], "caution": "Some of these results are doubtful; see the notes after them.", "values": {"sites": {"Cu": {"Vzz_1e21_V_per_m2": -3.88, "asymmetry": 0.0, "isotope": "63Cu", "quadrupole_coupling_size_MHz": 20.7, "highest_NQR_line_MHz": 10.3}, "Au": {"Vzz_1e21_V_per_m2": -4.02, "asymmetry": 0.01, "Vzz_axis": "towards a neighbouring Cu", "isotope": "197Au", "quadrupole_coupling_size_MHz": 53.1, "highest_NQR_line_MHz": 26.6}, "Sn1": {"Vzz_1e21_V_per_m2": 6.86, "asymmetry": 0.02}, "Sn2": {"Vzz_1e21_V_per_m2": 6.09, "asymmetry": 0.02}}}, "structure": {"cell": {"a": 7.701, "b": 4.479, "c": 9.555, "beta": 105.47}, "sites": [["Cu", "2a", 0, 0, 0], ["Au", "4i", 0.0936, 0, 0.283], ["Sn", "4i", 0.203, 0, 0.6044], ["Sn", "4i", 0.3746, 0, 0.1217]], "relaxed_in": "r²SCAN", "starting_structure": "a calculated one from the Alexandria database"}, "ground_state": {"method": "r²SCAN", "program": "dft", "energy_above_hull_meV_per_atom": 41, "magnetic_order": "none"}, "notes_on_the_results": {"notes": ["By Löwdin's projections in the DFT code, Au's d orbitals hold 9.60 electrons, and dxy + dx²−y² − (dxz + dyz)/2 − dz² is 0.00, with z along the axis of Vzz. These counts move charge from anions to cations, so they compare only between sites with like neighbours, and to about 0.03 electron. A positive imbalance makes Vzz more positive, but uneven p orbitals, which aren't counted, often outweigh it.", "The gradient at Au is less sure than the known error says. Those of linear gold(I) were 11 to 38% too small, and those of square-planar gold(III) up to 1.9 mm/s off, most of all where the measured one is near zero.", "At Cu, Sn1 and Sn2, a coarser mesh of k-points may change the gradient by up to a quarter, or by 0.04 × 10²¹ V/m² where it is small.", "The remaining notes are on the crystal's structure and ground state.", "The crystal's structure is within 0.1 Å of space group R-3m.", "Another structure of this formula, one from Alexandria in space group C2/m, lies 25 meV per atom below the crystal."]}, "run_times": {"this_property": ["r²SCAN single point with electric field gradients (7 atoms, 2,592 k-points): 93 s on 16 vCPUs (Intel Xeon).", "r²SCAN single point with electric field gradients on a coarser k-mesh as a check (7 atoms, 1,176 k-points): 1.7 min on 4 vCPUs (Intel Xeon).", "r²SCAN single point (7 atoms, 576 k-points): 11 s on 16 vCPUs (AMD EPYC).", "Together these used 34 vCPU-minutes."]}}